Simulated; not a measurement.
{"formula": "CrTe2", "space_group": "P-3m1", "property": "magnetic order and moments", "units": {"net spin moment": "μB per formula unit", "spin moment of Cr": "μB"}, "notes": ["An atom's calculated moment is the spin within a sphere whose radius is about 0.4 of its shortest bond. That isn't what is measured: in an ionic crystal it leaves out part of the ion's spin, a tenth in one test. So no difference from a measured moment is worked out.", "A hybrid's magnetic order is among a few collinear orders from r²SCAN's search.", "A ground state's net spin moment is of the spins alone.", "A ground state's spin moment of Cr is of the spin within an atomic sphere.", "A ground state's magnetic order is among collinear orders.", "The starting structure is a calculated one from the Materials Project, with 3 atoms in the primitive cell.", "The ground states with a U are in PBE+U (U = 2.8 eV on Cr).", "Each ground state has the lowest of a few collinear magnetic orders, which needn't be the real crystal's.", "A method without structure_from relaxed the crystal itself. Its time sums all of its runs on this crystal, with any search of magnetic orders. A method with structure_from starts from that ground state, whose runs its time leaves out, and so does one with relaxed_again_from, which then relaxes the crystal by its own method. Runs on elements and free atoms, which many crystals share, are mostly left out too. Machines differ, so like runs' times can differ severalfold. K-points are counted before symmetry."], "notes_on_several_methods": [{"methods": ["LDA", "AM05", "BLYP", "PBE", "PBEsol", "revPBE", "RPBE", "BEEF-vdW", "optB86b-vdW", "optB88-vdW", "PBE+D3", "rev-vdW-DF2", "revPBE+D3", "rVV10", "vdW-DF-cx", "vdW-DF2", "vdW-DF3-opt2", "LAK", "MS2", "revTPSS", "r²SCAN", "r²SCAN+D3", "r²SCAN+D4", "r²SCAN+rVV10", "SCAN"], "note": "The ground state's runs didn't search the filling of the open d or f shell, so a state of lower energy, perhaps with a gap, may have been missed."}], "caution": "Some of these results are doubtful; see the notes after them.", "calculated": {"the local density approximation": [{"method": "LDA", "program": "our DFT code", "values": {"magnetic order": "ferromagnetic", "net spin moment": 2.33, "spin moment of Cr": 2.41}, "vCPU_hours": 0.99, "longest_run": "Our DFT code, LDA relaxation (12 atoms, 336 k-points, spin-polarised, 2 steps): 59 s on 16 vCPUs (Intel Xeon)"}], "GGAs": [{"method": "AM05", "program": "VASP 6.6.1", "qualified_as": {"magnetic order": "undecided"}, "values": {"magnetic order": "ferromagnetic", "net spin moment": 2.37, "spin moment of Cr": 2.55}}, {"method": "BLYP", "program": "our DFT code", "values": {"magnetic order": "ferromagnetic", "net spin moment": 2.48, "spin moment of Cr": 2.79}, "vCPU_hours": 0.58, "longest_run": "Our DFT code, BLYP relaxation (3 atoms, 2,890 k-points, spin-polarised, 6 steps): 55 s on 16 vCPUs (Intel Xeon)"}, {"method": "PBE", "program": "our DFT code", "values": {"magnetic order": "ferromagnetic", "net spin moment": 2.46, "spin moment of Cr": 2.7}, "vCPU_hours": 0.54, "longest_run": "Our DFT code, PBE relaxation (6 atoms, 512 k-points, spin-polarised, 6 steps): 24 s on 16 vCPUs (AMD EPYC)"}, {"method": "PBEsol", "program": "our DFT code", "values": {"magnetic order": "ferromagnetic", "net spin moment": 2.41, "spin moment of Cr": 2.57}, "vCPU_hours": 0.61, "longest_run": "Our DFT code, PBEsol relaxation (12 atoms, 900 k-points, spin-polarised, 4 steps): 33 s on 16 vCPUs (AMD EPYC)"}, {"method": "revPBE", "program": "our DFT code", "qualified_as": {"magnetic order": "its energy against the other sort of order wasn't established", "net spin moment": "in its own antiferromagnetic order"}, "caution": "Some of these results are doubtful; see the notes after them.", "values": {"magnetic order": "antiferromagnetic", "net spin moment": 0.0, "spin moment of Cr": 2.67}, "vCPU_hours": 1.1, "longest_run": "Our DFT code, revPBE single point (12 atoms, 144 k-points, spin-polarised, light settings): 29 s on 16 vCPUs (Intel Xeon)", "notes_on_the_results": {"notes": ["Its relaxed structure has space group C2/m.", "Its layers, chains or molecules are all but unbound in this functional, so its volume probably depends on where the relaxation stopped."]}}, {"method": "RPBE", "program": "our DFT code", "qualified_as": {"magnetic order": "its energy against the other sort of order wasn't established", "net spin moment": "in its own antiferromagnetic order"}, "caution": "Some of these results are doubtful; see the notes after them.", "values": {"magnetic order": "antiferromagnetic", "net spin moment": 0.0, "spin moment of Cr": 2.7}, "vCPU_hours": 0.84, "longest_run": "Our DFT code, RPBE relaxation (6 atoms, 480 k-points, spin-polarised, 5 steps): 27 s on 16 vCPUs (Intel Xeon)", "notes_on_the_results": {"notes": ["Its relaxed structure has space group C2/m.", "Its layers, chains or molecules are all but unbound in this functional, so its volume probably depends on where the relaxation stopped."]}}], "GGAs with dispersion forces": [{"method": "BEEF-vdW", "program": "VASP 6.6.1", "values": {"magnetic order": "ferromagnetic", "net spin moment": 2.5, "spin moment of Cr": 2.86}}, {"method": "optB86b-vdW", "program": "VASP 6.6.1", "values": {"magnetic order": "ferromagnetic", "net spin moment": 2.45, "spin moment of Cr": 2.68}}, {"method": "optB88-vdW", "program": "VASP 6.6.1", "values": {"magnetic order": "ferromagnetic", "net spin moment": 2.47, "spin moment of Cr": 2.72}}, {"method": "PBE+D3", "program": "our DFT code", "caution": "Some of these results are doubtful; see the notes after them.", "values": {"magnetic order": "ferromagnetic", "net spin moment": 2.42, "spin moment of Cr": 2.6}, "vCPU_hours": 0.79, "longest_run": "Our DFT code, PBE+D3 relaxation (12 atoms, 900 k-points, spin-polarised, 4 steps): 89 s on 16 vCPUs (Intel Xeon)"}, {"method": "rev-vdW-DF2", "program": "VASP 6.6.1", "values": {"magnetic order": "ferromagnetic", "net spin moment": 2.44, "spin moment of Cr": 2.67}}, {"method": "revPBE+D3", "program": "our DFT code", "caution": "Some of these results are doubtful; see the notes after them.", "values": {"magnetic order": "ferromagnetic", "net spin moment": 2.39, "spin moment of Cr": 2.57}, "vCPU_hours": 0.64, "longest_run": "Our DFT code, revPBE+D3 relaxation (12 atoms, 320 k-points, spin-polarised, 3 steps): 36 s on 16 vCPUs (Intel Xeon)"}, {"method": "rVV10", "program": "VASP 6.6.1", "values": {"magnetic order": "ferromagnetic", "net spin moment": 2.46, "spin moment of Cr": 2.68}}, {"method": "vdW-DF-cx", "program": "VASP 6.6.1", "qualified_as": {"magnetic order": "undecided"}, "values": {"magnetic order": "ferromagnetic", "net spin moment": 2.43, "spin moment of Cr": 2.64}}, {"method": "vdW-DF2", "program": "VASP 6.6.1", "values": {"magnetic order": "ferromagnetic", "net spin moment": 2.55, "spin moment of Cr": 2.84}}, {"method": "vdW-DF3-opt2", "program": "VASP 6.6.1", "values": {"magnetic order": "ferromagnetic", "net spin moment": 2.44, "spin moment of Cr": 2.65}}], "meta-GGAs": [{"method": "LAK", "program": "VASP 6.6.1", "qualified_as": {"net spin moment": "in its own antiferromagnetic order"}, "values": {"magnetic order": "antiferromagnetic", "net spin moment": 0.0, "spin moment of Cr": 3.18}}, {"method": "MS2", "program": "VASP 6.6.1", "notes": ["In our tests on magnetic metals, MS2's runs in VASP on one structure settled in states up to 0.17 eV per atom apart."], "values": {"magnetic order": "ferromagnetic", "net spin moment": 2.54, "spin moment of Cr": 2.68}}, {"method": "revTPSS", "program": "VASP 6.6.1", "qualified_as": {"magnetic order": "undecided"}, "values": {"magnetic order": "ferromagnetic", "net spin moment": 2.48, "spin moment of Cr": 2.68}}, {"method": "r²SCAN", "program": "our DFT code", "qualified_as": {"magnetic order": "undecided"}, "notes": ["In our tests r²SCAN made most magnetic metals' net moments too large, a few by over half. A weak moment can be several times too large, and even a large one may not be real."], "values": {"magnetic order": "ferromagnetic", "net spin moment": 2.57, "spin moment of Cr": 2.99}, "vCPU_hours": 0.57, "longest_run": "Our DFT code, r²SCAN relaxation (6 atoms, 1,734 k-points, spin-polarised, 6 steps): 29 s on 16 vCPUs (AMD EPYC)"}, {"method": "r²SCAN", "program": "VASP 6.6.1", "qualified_as": {"magnetic order": "undecided"}, "notes": ["In our tests r²SCAN made most magnetic metals' net moments too large, a few by over half. A weak moment can be several times too large, and even a large one may not be real."], "values": {"magnetic order": "ferromagnetic", "net spin moment": 2.54, "spin moment of Cr": 2.98}}, {"method": "r²SCAN+D3", "program": "our DFT code", "qualified_as": {"magnetic order": "undecided"}, "notes": ["In our tests, without D3, r²SCAN made most magnetic metals' net moments too large, a few by over half. A weak moment can be several times too large, and even a large one may not be real."], "caution": "Some of these results are doubtful; see the notes after them.", "values": {"magnetic order": "ferromagnetic", "net spin moment": 2.55, "spin moment of Cr": 2.95}, "vCPU_hours": 0.54, "longest_run": "Our DFT code, r²SCAN+D3 relaxation (6 atoms, 1,734 k-points, spin-polarised, 5 steps): 22 s on 16 vCPUs (AMD EPYC)"}, {"method": "r²SCAN+D4", "program": "our DFT code", "qualified_as": {"magnetic order": "undecided"}, "notes": ["In our tests, without D4, r²SCAN made most magnetic metals' net moments too large, a few by over half. A weak moment can be several times too large, and even a large one may not be real."], "values": {"magnetic order": "ferromagnetic", "net spin moment": 2.56, "spin moment of Cr": 2.96}, "vCPU_hours": 0.59, "longest_run": "Our DFT code, r²SCAN+D4 single point (12 atoms, 144 k-points, spin-polarised, light settings): 32 s on 16 vCPUs (Intel Xeon)"}, {"method": "r²SCAN+rVV10", "program": "our DFT code", "qualified_as": {"magnetic order": "undecided"}, "notes": ["In our tests, without rVV10, r²SCAN made most magnetic metals' net moments too large, a few by over half. A weak moment can be several times too large, and even a large one may not be real."], "values": {"magnetic order": "ferromagnetic", "net spin moment": 2.56, "spin moment of Cr": 2.96}, "vCPU_hours": 0.33, "H100_GPU_hours": 0.0024, "longest_run": "Our DFT code, r²SCAN+rVV10 relaxation (3 atoms, 3,468 k-points, spin-polarised, 4 steps): 46 s on 4 vCPUs (Intel Xeon 6975P-C)"}, {"method": "SCAN", "program": "VASP 6.6.1", "qualified_as": {"magnetic order": "undecided"}, "values": {"magnetic order": "ferromagnetic", "net spin moment": 2.49, "spin moment of Cr": 2.97}}], "functionals with a Hubbard U": [{"method": "PBE+U", "program": "our DFT code", "qualified_as": {"net spin moment": "in its own antiferromagnetic order"}, "values": {"magnetic order": "antiferromagnetic", "net spin moment": 0.0, "spin moment of Cr": 3.52}, "vCPU_hours": 0.57, "longest_run": "Our DFT code, PBE+U relaxation (6 atoms, 576 k-points, spin-polarised, 6 steps): 18 s on 16 vCPUs (AMD EPYC)"}], "hybrid functionals": [{"method": "B3LYP", "program": "our DFT code", "qualified_as": {"magnetic order": "undecided", "net spin moment": "in its own antiferromagnetic order"}, "values": {"magnetic order": "antiferromagnetic", "net spin moment": 0.0, "spin moment of Cr": 3.22}, "vCPU_hours": 8.2, "longest_run": "Our DFT code, B3LYP relaxation (6 atoms, 192 k-points, spin-polarised, 7 steps): 9.4 min on 16 vCPUs (AMD EPYC)"}, {"method": "HSE06+D3", "program": "our DFT code", "qualified_as": {"magnetic order": "undecided", "net spin moment": "in its own antiferromagnetic order"}, "caution": "Some of these results are doubtful; see the notes after them.", "values": {"magnetic order": "antiferromagnetic", "net spin moment": 0.0, "spin moment of Cr": 3.19}, "vCPU_hours": 7.2, "H100_GPU_hours": 0.0024, "longest_run": "Our DFT code, HSE06+D3 relaxation (6 atoms, 192 k-points, spin-polarised, 7 steps): 9.9 min on 16 vCPUs (AMD EPYC)"}, {"method": "HSEsol", "program": "our DFT code", "qualified_as": {"magnetic order": "undecided", "net spin moment": "in its own antiferromagnetic order"}, "values": {"magnetic order": "antiferromagnetic", "net spin moment": 0.0, "spin moment of Cr": 3.21}, "vCPU_hours": 10.0, "longest_run": "Our DFT code, HSEsol relaxation (3 atoms, 384 k-points, spin-polarised, 8 steps): 15 min on 16 vCPUs (Intel Xeon)"}, {"method": "PBE0", "program": "our DFT code", "qualified_as": {"magnetic order": "undecided", "net spin moment": "in its own antiferromagnetic order"}, "values": {"magnetic order": "antiferromagnetic", "net spin moment": 0.0, "spin moment of Cr": 3.26}, "vCPU_hours": 7.1, "longest_run": "Our DFT code, PBE0 relaxation (6 atoms, 192 k-points, spin-polarised, 6 steps): 8.2 min on 16 vCPUs (AMD EPYC)"}, {"method": "r²SCAN0", "program": "our DFT code", "qualified_as": {"magnetic order": "undecided", "net spin moment": "in its own antiferromagnetic order"}, "values": {"magnetic order": "antiferromagnetic", "net spin moment": 0.0, "spin moment of Cr": 3.39}, "vCPU_hours": 6.4, "longest_run": "Our DFT code, r²SCAN0 relaxation (6 atoms, 192 k-points, spin-polarised, 5 steps): 7.4 min on 16 vCPUs (AMD EPYC)"}, {"method": "r²SCANh", "program": "our DFT code", "qualified_as": {"magnetic order": "undecided", "net spin moment": "in its own antiferromagnetic order"}, "values": {"magnetic order": "antiferromagnetic", "net spin moment": 0.0, "spin moment of Cr": 3.22}, "vCPU_hours": 4.9, "longest_run": "Our DFT code, r²SCANh relaxation (6 atoms, 192 k-points, spin-polarised, 5 steps): 5.4 min on 16 vCPUs (AMD EPYC)"}]}, "without_a_value": [{"methods": ["OFR2 in VASP"], "why": "It gave no result. The electrons did not reach self-consistency."}], "notes_on_the_results": {"notes_on_several_methods": [{"methods": ["PBE+D3", "revPBE+D3", "r²SCAN+D3", "HSE06+D3"], "note": "D3's coefficients change steeply with this crystal's size, which may have given it a false cell, energy, modulus or magnetic order."}]}}